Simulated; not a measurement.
{"material": "amorphous SiO₂/largely crystalline HfO₂ with an oxide layer of 50% Sn and 50% Sr", "family": "dipole layers between amorphous silica and largely crystalline hafnia", "design": {"dopant": "Sr", "codopant": "Sn", "share": 50}, "added_cations_1e14_per_cm2": {"Sn": 3.63, "Sr": 3.63}, "method": "Learned potentials made this structure. NEP89 quenched the two films, and PET-MAD relaxed them, and then, with every mass set to 25 u, melted the middle of the stack at 5000 K, held it at 3200 K for 4.5 ps, cooled it to 1400 K in 9 ps and then to 100 K, and relaxed it. r²SCAN at 500 eV (PAW, Γ point, dipole correction) then relaxed it for up to 12 steps, towards 0.12 eV/Å. Atoms tagged 0 stayed where the potentials put them, and those tagged 2 moved as one body. The undoped stacks' and crystalline oxides' values were calculated beforehand in the DFT code, with the same PAW files. A threshold shift is the vacuum step of a blank, which is the same stack with a layer of HfO₂, less this stack's.", "check_against_measurements": "This method missed its check: for six elements, differences between mean shifts were 0.32 V off, where 0.25 was allowed and predicting no change gives 0.44. That supports a large change's direction, and not its size. The other quantities are unchecked. No measured shift was compared for Sn. Measured with Sr alone, in other stacks: the most negative of five caps of unknown dose (Kirsch et al., Applied Physics Letters, 2008), whose shifts were 0.25 to 0.6 V in size (Sivasubramani et al., VLSI Symposium 2007).", "limits": "There is no silicon channel, gate metal or fixed charge, and the layer was put at the interface by hand. The potentials have no explicit long-range electrostatics. PET-MAD's energies favour large dipoles more than r²SCAN's do, so it probably exaggerates differences between layers. The slab's free faces can set its gap. The melt's height is fixed by an assumed volume for each oxide, which the added thickness mostly repeats.", "note": "This is one small glass. Its step scatters from glass to glass by 0.6 to 1.2 V, depending on the layer, so only the mean of many is a prediction. A state's shares are as the DFT code divides it among the atoms, and another division would give other shares.", "zero_of_the_shifts": "The blank only adds HfO₂ to HfO₂, which should shift nothing, yet its vacuum step lies 0.26 ± 0.05 V from that of the stack with no layer, for an unknown cause. So the zero of these shifts is unsure by about that much, and those from the blank were mostly more negative than the measured ones.", "threshold_shift_of_all_cells_V": {"mean": -0.624, "standard_error": 0.077, "cells": 123, "mean_from_the_stack_with_no_layer": -0.378}, "r2SCAN": {"vacuum_step_hafnia_less_silica_eV": -0.716, "slab_gap_eV": 3.146, "highest_filled_state_shares": {"O": 0.96, "Si": 0.0, "Hf": 0.03, "Sn": 0.01, "Sr": 0.0}, "lowest_empty_state_shares": {"O": 0.6, "Si": 0.03, "Hf": 0.11, "Sn": 0.24, "Sr": 0.03}, "threshold_shift_V": -0.032, "largest_force_left_eV_per_angstrom": 0.25, "dopants": {"Sn": {"effective_coordination_number": 4.79, "oxygen_bond_angstrom": 2.013, "share_of_its_oxygens_on_Si": 0.12, "share_of_its_oxygens_on_Hf": 0.76}, "Sr": {"effective_coordination_number": 5.08, "oxygen_bond_angstrom": 2.564, "share_of_its_oxygens_on_Si": 0.19, "share_of_its_oxygens_on_Hf": 0.86}}, "Si_O_Si_bridges": 44, "oxygens_on_one_Si": 8, "O_O_bonds": 0}, "structure_from_the_learned_potentials": {"cell_angstrom": [10.5, 10.5, 29.0], "elements": "O Si Si O Si Si O O O O O O O O Si Si O Si O O Si O Si O O O O O O O O O Si Si Si Si O Si O O O O O O O O O Si Si Si O O Si O Si Si Si O O Si O Si O O O O O O O O Si O O O O Hf O Hf Hf O O Hf O O Hf O O O O O O O O O Hf O O O O Hf Hf O Hf Hf Hf O O Hf O Hf O O Hf Hf Hf O Hf O Hf Hf O Hf O O O O O O O O O O O O Hf O O Hf O O Hf Hf O O Sn O Sr Sr O O O Sn Sn Sr O Sr O O O Sn O O O O", "tags": "00111101010010011110101010000111100000111001111110000100010111100000100121211221211121122222111212121221122221222221121211111112212111122221121211111111111111111111", "positions_angstrom": [[3.792, 8.636, 7.603], [7.759, 6.128, 5.87], [9.858, 1.432, 9.525], [1.253, 10.075, 14.68], [0.103, 8.764, 8.95], [2.418, 9.198, 10.922], [2.529, 9.743, 5.674], [3.955, 5.019, 9.751], [0.84, 8.974, 7.477], [9.65, 7.417, 8.933], [9.82, 1.981, 8.006], [0.315, 0.647, 5.986], [1.238, 8.467, 10.074], [5.934, 2.507, 5.58], [5.158, 8.145, 8.344], [5.86, 0.259, 11.933], [10.128, 3.353, 12.577], [3.209, 1.125, 9.048], [4.438, 0.673, 12.569], [5.305, 6.587, 7.962], [0.963, 2.88, 11.801], [7.894, 6.068, 7.481], [5.879, 4.967, 12.394], [7.062, 10.428, 5.534], [6.414, 3.115, 9.536], [6.581, 5.103, 5.422], [7.075, 1.338, 7.732], [5.059, 8.904, 5.297], [7.426, 7.683, 5.461], [5.416, 8.322, 9.875], [3.521, 8.157, 11.515], [6.109, 0.659, 10.358], [7.76, 3.627, 10.303], [0.003, 4.905, 6.009], [1.467, 10.311, 6.759], [2.9, 5.617, 5.803], [6.392, 8.9, 7.602], [5.436, 4.038, 5.887], [5.988, 5.185, 13.989], [5.616, 6.483, 11.795], [8.629, 2.208, 10.304], [0.161, 3.307, 5.856], [8.515, 2.015, 5.683], [7.186, 4.251, 11.704], [1.743, 9.928, 12.178], [0.598, 1.875, 10.521], [3.258, 2.438, 10.039], [7.3, 1.38, 14.38], [6.079, 1.601, 9.001], [7.073, 1.446, 6.113], [10.377, 5.223, 7.608], [4.625, 1.343, 8.311], [3.629, 8.592, 5.967], [8.656, 4.83, 9.622], [6.535, 8.962, 5.963], [9.963, 1.967, 6.386], [4.356, 5.309, 8.227], [4.529, 4.056, 12.025], [9.2, 5.596, 5.288], [3.459, 3.879, 10.788], [3.146, 10.304, 9.974], [5.127, 7.964, 11.406], [9.881, 10.24, 9.465], [1.372, 5.433, 5.335], [4.016, 4.548, 5.216], [2.956, 5.472, 7.429], [5.168, 4.098, 7.503], [2.117, 0.875, 7.833], [1.741, 2.076, 13.003], [3.246, 7.139, 5.395], [9.157, 5.873, 8.461], [7.074, 0.936, 12.796], [4.304, 7.438, 23.784], [2.222, 8.559, 16.502], [0.806, 10.252, 23.739], [5.971, 4.132, 19.351], [0.537, 1.151, 19.848], [0.806, 3.633, 22.249], [4.306, 8.884, 22.262], [0.221, 7.108, 16.732], [6.058, 5.048, 21.767], [1.339, 8.011, 18.377], [7.917, 9.019, 20.09], [0.832, 1.836, 15.834], [4.305, 3.632, 22.251], [9.523, 8.442, 14.431], [0.922, 4.391, 15.329], [6.057, 10.297, 21.777], [0.805, 4.998, 23.724], [7.803, 10.252, 23.738], [7.808, 4.999, 23.724], [2.556, 5.046, 21.768], [2.503, 1.718, 17.91], [8.935, 1.387, 14.428], [5.039, 7.394, 18.338], [7.803, 2.194, 23.78], [6.194, 6.056, 19.214], [7.803, 7.439, 23.783], [7.859, 3.785, 20.11], [6.054, 6.294, 23.354], [5.245, 1.743, 16.288], [4.303, 2.192, 23.782], [0.806, 8.886, 22.264], [10.028, 5.229, 16.772], [2.742, 0.519, 13.618], [2.556, 2.518, 21.967], [9.556, 7.771, 21.972], [7.805, 8.885, 22.263], [9.554, 10.298, 21.782], [5.931, 10.269, 19.545], [6.054, 7.771, 21.971], [2.554, 10.299, 21.78], [9.554, 6.293, 23.354], [9.554, 1.051, 23.363], [2.555, 6.294, 23.354], [3.9, 3.32, 15.781], [9.627, 10.097, 19.595], [0.805, 2.194, 23.779], [9.616, 2.725, 19.583], [6.054, 1.047, 23.361], [5.38, 6.33, 16.537], [6.807, 4.916, 15.94], [2.052, 7.017, 13.877], [4.095, 4.057, 19.976], [0.64, 8.829, 20.17], [8.821, 4.342, 15.302], [4.69, 8.78, 20.033], [9.554, 2.519, 21.968], [4.309, 10.25, 23.736], [4.422, 1.078, 20.24], [4.306, 4.998, 23.724], [2.463, 9.807, 18.546], [10.34, 9.624, 17.721], [0.854, 3.727, 20.196], [1.851, 0.061, 16.701], [9.556, 5.046, 21.767], [6.053, 2.519, 21.968], [7.804, 3.633, 22.25], [2.556, 7.772, 21.972], [3.074, 6.916, 18.81], [2.181, 5.18, 19.607], [2.555, 1.049, 23.362], [8.406, 1.155, 19.286], [0.805, 7.438, 23.783], [2.553, 0.834, 19.837], [1.945, 4.105, 11.356], [9.819, 10.128, 12.866], [8.126, 8.78, 16.392], [3.544, 0.636, 15.551], [6.192, 8.921, 17.931], [6.588, 2.735, 14.941], [2.125, 3.177, 16.599], [0.887, 8.018, 14.983], [8.638, 6.437, 19.869], [9.78, 3.634, 17.898], [3.59, 5.665, 14.87], [8.163, 6.051, 17.008], [5.658, 1.074, 18.008], [6.611, 0.311, 15.38], [10.136, 3.004, 14.559], [1.9, 4.748, 17.686], [0.509, 6.317, 19.256], [6.155, 3.691, 17.403], [5.978, 9.13, 12.163]]}, "structure_after_r2SCAN": {"cell_angstrom": [10.5, 10.5, 29.0], "elements": "O Si Si O Si Si O O O O O O O O Si Si O Si O O Si O Si O O O O O O O O O Si Si Si Si O Si O O O O O O O O O Si Si Si O O Si O Si Si Si O O Si O Si O O O O O O O O Si O O O O Hf O Hf Hf O O Hf O O Hf O O O O O O O O O Hf O O O O Hf Hf O Hf Hf Hf O O Hf O Hf O O Hf Hf Hf O Hf O Hf Hf O Hf O O O O O O O O O O O O Hf O O Hf O O Hf Hf O O Sn O Sr Sr O O O Sn Sn Sr O Sr O O O Sn O O O O", "tags": "00111101010010011110101010000111100000111001111110000100010111100000100121211221211121122222111212121221122221222221121211111112212111122221121211111111111111111111", "positions_angstrom": [[3.792, 8.636, 7.603], [7.759, 6.128, 5.87], [9.839, 1.409, 9.509], [1.215, 9.799, 14.46], [0.095, 8.748, 8.936], [2.408, 9.185, 10.867], [2.529, 9.743, 5.674], [3.943, 5.014, 9.735], [0.84, 8.974, 7.477], [9.628, 7.414, 8.931], [9.82, 1.981, 8.006], [0.315, 0.647, 5.986], [1.241, 8.426, 10.029], [5.934, 2.507, 5.58], [5.158, 8.145, 8.344], [5.799, 0.188, 11.886], [10.101, 3.224, 12.517], [3.21, 1.105, 9.037], [4.383, 0.598, 12.527], [5.305, 6.587, 7.962], [0.955, 2.872, 11.719], [7.894, 6.068, 7.481], [5.801, 4.897, 12.332], [7.062, 10.428, 5.534], [6.401, 3.085, 9.527], [6.581, 5.103, 5.422], [7.075, 1.338, 7.732], [5.059, 8.904, 5.297], [7.426, 7.683, 5.461], [5.404, 8.292, 9.874], [3.484, 8.137, 11.491], [6.083, 0.587, 10.314], [7.749, 3.602, 10.287], [0.003, 4.905, 6.009], [1.467, 10.311, 6.759], [2.9, 5.617, 5.803], [6.392, 8.9, 7.602], [5.436, 4.038, 5.887], [5.887, 5.054, 13.921], [5.562, 6.425, 11.76], [8.606, 2.174, 10.283], [0.161, 3.307, 5.856], [8.515, 2.015, 5.683], [7.144, 4.226, 11.669], [1.71, 9.99, 12.047], [0.588, 1.84, 10.462], [3.223, 2.416, 10.013], [7.249, 1.242, 14.276], [6.073, 1.573, 9.0], [7.073, 1.446, 6.113], [10.377, 5.223, 7.608], [4.625, 1.343, 8.311], [3.629, 8.592, 5.967], [8.647, 4.806, 9.601], [6.535, 8.962, 5.963], [9.963, 1.967, 6.386], [4.356, 5.309, 8.227], [4.452, 3.996, 11.969], [9.2, 5.596, 5.288], [3.383, 3.87, 10.735], [3.178, 10.25, 9.907], [5.085, 7.911, 11.397], [9.858, 10.213, 9.447], [1.372, 5.433, 5.335], [4.016, 4.548, 5.216], [2.956, 5.472, 7.429], [5.168, 4.098, 7.503], [2.117, 0.875, 7.833], [1.884, 2.142, 12.818], [3.246, 7.139, 5.395], [9.157, 5.873, 8.461], [7.045, 0.874, 12.684], [4.141, 7.096, 23.513], [2.08, 8.193, 16.245], [0.643, 9.91, 23.468], [5.812, 3.864, 19.17], [0.386, 0.819, 19.652], [0.643, 3.291, 21.978], [4.143, 8.542, 21.991], [-0.044, 6.905, 16.298], [5.895, 4.706, 21.496], [1.113, 7.668, 18.043], [7.746, 8.734, 19.825], [0.91, 1.566, 15.38], [4.142, 3.29, 21.98], [9.393, 8.338, 14.082], [0.808, 4.23, 15.303], [5.895, 9.956, 21.506], [0.642, 4.656, 23.453], [7.64, 9.91, 23.467], [7.645, 4.657, 23.453], [2.393, 4.704, 21.497], [2.285, 1.392, 17.693], [8.873, 1.257, 14.356], [4.808, 7.126, 18.12], [7.64, 1.852, 23.509], [5.938, 5.785, 19.024], [7.64, 7.097, 23.512], [7.743, 3.479, 19.797], [5.892, 5.952, 23.083], [5.129, 1.484, 16.108], [4.14, 1.85, 23.511], [0.643, 8.544, 21.993], [9.879, 5.058, 16.737], [2.657, 0.516, 13.558], [2.393, 2.176, 21.696], [9.393, 7.429, 21.701], [7.642, 8.543, 21.992], [9.391, 9.956, 21.511], [5.77, 9.951, 19.302], [5.892, 7.429, 21.7], [2.392, 9.957, 21.509], [9.392, 5.951, 23.083], [9.391, 0.709, 23.092], [2.392, 5.952, 23.083], [3.731, 2.917, 15.446], [9.478, 9.788, 19.331], [0.642, 1.852, 23.508], [9.51, 2.416, 19.242], [5.892, 0.705, 23.09], [5.2, 6.061, 16.374], [6.658, 4.655, 15.818], [1.893, 6.7, 13.581], [3.927, 3.703, 19.773], [0.399, 8.372, 19.862], [8.668, 4.198, 15.164], [4.509, 8.476, 19.789], [9.391, 2.177, 21.698], [4.146, 9.908, 23.465], [4.251, 0.747, 20.027], [4.143, 4.656, 23.453], [2.296, 9.451, 18.309], [10.196, 9.347, 17.448], [0.72, 3.443, 19.906], [1.759, -0.274, 16.465], [9.393, 4.704, 21.496], [5.89, 2.177, 21.697], [7.641, 3.291, 21.979], [2.393, 7.43, 21.701], [2.809, 6.658, 18.709], [2.13, 4.822, 19.358], [2.392, 0.707, 23.091], [8.311, 0.853, 18.928], [0.642, 7.096, 23.512], [2.4, 0.491, 19.588], [1.837, 4.143, 11.183], [9.746, 10.094, 12.656], [7.962, 8.58, 16.076], [3.514, 0.249, 15.444], [6.01, 8.608, 17.69], [6.5, 2.568, 14.829], [2.004, 2.892, 16.41], [0.732, 7.772, 14.613], [8.407, 6.18, 19.62], [9.928, 3.149, 17.501], [3.376, 5.398, 14.788], [7.981, 5.708, 17.035], [5.514, 0.781, 17.818], [6.556, 0.12, 15.205], [10.026, 2.893, 14.486], [2.347, 4.471, 17.452], [0.192, 5.815, 18.602], [5.919, 3.408, 17.232], [5.943, 9.067, 12.153]]}, "run_times": ["melt and quench of 2 cells with the learned potential PET-MAD, 64 runs (164 atoms): 2,154 to 6,388 s each on 4 vCPUs (AMD EPYC, Intel Xeon).", "r²SCAN relaxation, 127 runs (164 atoms): 113 to 1,072 s each on 16 vCPUs (AMD EPYC, Intel Xeon).", "HSE06 single point, 3 runs (164 atoms): 432 to 1,224 s each on 16 vCPUs (AMD EPYC, Intel Xeon)."]}